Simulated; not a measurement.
{"formula": "Rh4Zn2GaGe", "space_group": "P4/mmm", "property": "plasma frequency and Fermi velocity", "method": {"name": "r²SCAN", "program": "The DFT code and BoltzTraP2 26.3.1", "known_error": "In our tests on 28 metals, its plasma frequencies missed the measured ones by 13% in the median and were mostly too high, most of all in the magnets Fe and FeSn, at 1.7 and 2.6 times the measured."}, "notes": ["BoltzTraP2 interpolated the bands from 450 irreducible k-points. The sums over the Fermi surface are at 300 K, without spin–orbit coupling. The plasma frequency is Drude's, unscreened. All electrons are taken to have one mean free path λ, which isn't calculated. Correlations that make electrons heavier are left out."], "values": {"plasma_frequency_eV": 4.79, "rms_fermi_velocity_1e5_m_per_s": 8.23, "resistivity_times_mean_free_path_1e-16_ohm_m2": 21.2, "lowest_plasma_frequency_eV": 4.71, "highest_plasma_frequency_eV": 4.83, "resistivity_times_mean_free_path_along_best_axis_1e-16_ohm_m2": 21.0, "resistivity_times_mean_free_path_along_worst_axis_1e-16_ohm_m2": 21.5}, "structure": {"cell": {"a": 4.228, "c": 5.976}, "sites": [["Rh", "4i", 0, 0.5, 0.2466], ["Zn", "1a", 0, 0, 0], ["Zn", "1d", 0.5, 0.5, 0.5], ["Ga", "1b", 0, 0, 0.5], ["Ge", "1c", 0.5, 0.5, 0]], "relaxed_in": "r²SCAN", "starting_structure": "a calculated one from the Open Quantum Materials Database"}, "ground_state": {"method": "r²SCAN", "program": "dft", "energy_above_hull_meV_per_atom": 1, "magnetic_order": "none"}, "notes_on_the_results": {"notes": ["The plasma frequency is 4.83 eV in the ab plane and 4.71 along c, with a root mean square of 4.79. On their own k-mesh, these sums have 0.17 states per eV and atom at the Fermi level.", "The resistivity times λ is 21.0 × 10⁻¹⁶ Ω m² in the ab plane and 21.5 along c, with a harmonic mean of 21.2."]}, "run_times": {"this_property": ["r²SCAN single point with band energies, 2 runs (8 atoms, 392 k-points): 11 s (bands at 75 k-points) and 11 s (bands at 189 k-points) on 4 vCPUs (AMD EPYC).", "r²SCAN single point with band energies, 3 runs (8 atoms, 392 k-points): from 7 s (bands at 450 k-points) to 11 s (bands at 320 k-points) on 16 vCPUs (AMD EPYC), summing to 27 s.", "BoltzTraP2, band interpolation and Boltzmann transport, 3 runs (8 atoms, 6 bands): from 10 s (75 irreducible k-points) to 14 s (189 irreducible k-points) on 4 vCPUs (AMD EPYC), summing to 34 s.", "Together these used 11 vCPU-minutes."]}}